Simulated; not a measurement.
{"material": "amorphous SiO₂/largely crystalline HfO₂ with an oxide layer of 75% Ga and 25% Al", "family": "dipole layers between amorphous silica and largely crystalline hafnia", "design": {"dopant": "Al", "codopant": "Ga", "share": 75}, "added_cations_1e14_per_cm2": {"Al": 1.81, "Ga": 5.44}, "method": "Learned potentials made this structure. NEP89 quenched the two films, and PET-MAD relaxed them, and then, with every mass set to 25 u, melted the middle of the stack at 5000 K, held it at 3200 K for 4.5 ps, cooled it to 1400 K in 9 ps and then to 100 K, and relaxed it. r²SCAN at 500 eV (PAW, Γ point, dipole correction) then relaxed it for up to 12 steps, towards 0.12 eV/Å. Atoms tagged 0 stayed where the potentials put them, and those tagged 2 moved as one body. The undoped stacks' and crystalline oxides' values were calculated beforehand in the DFT code, with the same PAW files. A threshold shift is the vacuum step of a blank, which is the same stack with a layer of HfO₂, less this stack's.", "check_against_measurements": "This method missed its check: for six elements, differences between mean shifts were 0.32 V off, where 0.25 was allowed and predicting no change gives 0.44. That supports a large change's direction, and not its size. The other quantities are unchecked. Measured with Al alone, in other stacks: +40 mV for each 10¹⁴/cm² (Suarez-Segovia et al., IEEE Electron Device Letters), and +0.12 V for 0.56 nm of its oxide (Zheng et al., IEEE Transactions on Electron Devices, 2022). No measured shift was compared for Ga.", "limits": "There is no silicon channel, gate metal or fixed charge, and the layer was put at the interface by hand. The potentials have no explicit long-range electrostatics. PET-MAD's energies favour large dipoles more than r²SCAN's do, so it probably exaggerates differences between layers. The slab's free faces can set its gap. The melt's height is fixed by an assumed volume for each oxide, which the added thickness mostly repeats.", "note": "This is one small glass. Its step scatters from glass to glass by 0.6 to 1.2 V, depending on the layer, so only the mean of many is a prediction. A state's shares are as the DFT code divides it among the atoms, and another division would give other shares.", "zero_of_the_shifts": "The blank only adds HfO₂ to HfO₂, which should shift nothing, yet its vacuum step lies 0.26 ± 0.05 V from that of the stack with no layer, for an unknown cause. So the zero of these shifts is unsure by about that much, and those from the blank were mostly more negative than the measured ones.", "threshold_shift_of_all_cells_V": {"mean": 0.098, "standard_error": 0.073, "cells": 128, "mean_from_the_stack_with_no_layer": 0.363}, "r2SCAN": {"vacuum_step_hafnia_less_silica_eV": -1.168, "slab_gap_eV": 3.48, "highest_filled_state_shares": {"O": 0.95, "Si": 0.0, "Hf": 0.05, "Ga": 0.0, "Al": 0.0}, "lowest_empty_state_shares": {"O": 0.49, "Si": 0.0, "Hf": 0.16, "Ga": 0.35, "Al": 0.0}, "threshold_shift_V": -0.197, "largest_force_left_eV_per_angstrom": 0.087, "dopants": {"Al": {"effective_coordination_number": 4.22, "oxygen_bond_angstrom": 1.842, "share_of_its_oxygens_on_Si": 0.33, "share_of_its_oxygens_on_Hf": 0.67}, "Ga": {"effective_coordination_number": 3.82, "oxygen_bond_angstrom": 1.877, "share_of_its_oxygens_on_Si": 0.26, "share_of_its_oxygens_on_Hf": 0.74}}, "Si_O_Si_bridges": 41, "oxygens_on_one_Si": 14, "O_O_bonds": 0}, "structure_from_the_learned_potentials": {"cell_angstrom": [10.5, 10.5, 29.0], "elements": "O O O O O Si Si O Si Si Si Si O O O O O O Si O O O Si O Si Si O Si Si O O O O O O Si O O O O Si O O O O Si Si Si O O O Si Si Si O O O O O O O Si O O O Si O O Si Si O O Hf O O O Hf Hf O O O O Hf O O Hf O O Hf O Hf O O O Hf O O O O O Hf Hf O O O O O O O Hf O O O O O O O Hf Hf Hf Hf O O O O O Hf O O Hf Hf O O Hf Hf O O Hf Hf O Hf Hf O O O O O O Ga O O O O Ga Al Ga O Ga O O Al Ga O Ga", "tags": "00011101110100101100001110110011101000110001010010101100001001111000111112211211212111211122221112222112222221121112112221112222221211211211122111111111111111111111", "positions_angstrom": [[0.65, 7.372, 8.858], [7.923, 1.244, 9.087], [8.606, 9.774, 6.074], [1.266, 2.371, 13.101], [3.263, 9.182, 9.551], [7.848, 6.632, 10.27], [7.054, 9.508, 6.517], [6.482, 6.991, 11.037], [8.126, 2.837, 9.463], [5.064, 7.215, 11.736], [3.577, 5.791, 7.449], [2.922, 1.324, 16.034], [9.646, 9.429, 8.382], [1.666, 3.479, 5.522], [8.956, 7.822, 10.379], [0.365, 2.667, 7.62], [7.963, 5.361, 14.777], [2.374, 5.79, 16.333], [6.63, 6.561, 7.252], [2.725, 1.775, 7.144], [2.504, 6.864, 6.85], [7.392, 6.573, 8.697], [0.82, 0.966, 13.828], [0.778, 10.17, 12.855], [5.587, 3.399, 11.374], [6.426, 0.661, 8.824], [4.829, 8.814, 11.656], [9.18, 4.064, 11.798], [10.016, 9.482, 6.814], [9.395, 3.806, 5.749], [8.316, 3.189, 12.926], [8.499, 5.399, 11.115], [4.3, 0.905, 15.329], [0.58, 0.2, 6.631], [5.611, 1.959, 12.12], [1.262, 1.297, 7.633], [8.175, 3.65, 8.062], [7.003, 2.709, 5.823], [9.381, 3.083, 10.484], [3.861, 6.275, 11.203], [0.353, 3.848, 6.474], [1.536, 0.612, 9.062], [5.041, 6.431, 7.541], [5.474, 0.319, 10.076], [3.737, 4.37, 6.703], [0.872, 6.362, 16.616], [5.783, 1.675, 6.132], [3.136, 2.977, 6.138], [6.848, 3.356, 10.332], [4.432, 2.27, 5.405], [2.991, 0.265, 11.282], [7.929, 3.869, 6.476], [3.268, 4.95, 10.375], [1.988, 10.068, 10.167], [6.676, 9.743, 8.09], [6.801, 7.912, 6.347], [5.627, 1.62, 7.767], [6.175, 0.134, 5.69], [5.252, 7.018, 13.378], [0.434, 5.36, 7.09], [0.163, 8.031, 6.397], [10.179, 8.454, 9.548], [0.668, 9.222, 10.572], [4.383, 3.78, 10.348], [0.014, 5.16, 17.276], [0.928, 6.899, 7.303], [2.892, 5.455, 8.88], [7.207, 5.324, 6.365], [4.264, 9.928, 10.64], [1.573, 3.944, 12.658], [1.996, 4.266, 11.1], [8.553, 4.238, 19.145], [9.941, 3.346, 17.814], [1.487, 0.304, 21.582], [10.231, 8.41, 23.592], [8.079, 6.642, 17.799], [6.073, 0.692, 16.118], [3.234, 1.721, 22.065], [1.718, 0.74, 15.139], [0.052, 9.747, 19.371], [6.736, 0.351, 23.537], [9.718, 0.678, 14.384], [10.232, 6.969, 22.068], [1.143, 7.598, 17.626], [8.296, 0.104, 11.991], [6.882, 3.048, 18.55], [4.983, 8.084, 21.778], [6.803, 6.553, 20.016], [4.396, 0.423, 19.036], [5.441, 7.122, 17.689], [4.984, 9.557, 23.167], [8.495, 5.556, 21.583], [3.234, 0.352, 23.538], [8.48, 8.082, 21.781], [4.901, 6.197, 19.397], [5.491, 9.835, 17.612], [6.374, 10.134, 14.145], [6.73, 8.41, 23.595], [4.983, 2.835, 21.775], [6.735, 5.6, 23.537], [4.984, 4.307, 23.166], [1.366, 0.899, 19.134], [2.767, 9.714, 19.405], [10.236, 5.601, 23.542], [3.234, 5.602, 23.54], [3.234, 8.412, 23.593], [8.495, 0.304, 21.583], [1.486, 5.554, 21.583], [10.236, 0.35, 23.54], [6.694, 5.678, 16.548], [10.179, 6.845, 19.96], [8.484, 2.833, 21.78], [3.352, 4.731, 19.046], [7.972, 10.112, 16.543], [0.113, 6.944, 15.298], [1.483, 8.082, 21.782], [7.719, 9.167, 19.297], [1.334, 8.18, 19.438], [3.232, 6.972, 22.067], [6.731, 6.971, 22.068], [1.484, 9.557, 23.168], [6.8, 1.522, 19.945], [5.58, 4.656, 18.127], [7.187, 1.988, 14.976], [4.988, 0.308, 21.582], [10.236, 3.16, 23.59], [8.484, 9.556, 23.167], [6.732, 3.161, 23.591], [1.487, 2.832, 21.778], [1.486, 4.306, 23.167], [7.077, 8.507, 17.616], [3.236, 3.16, 23.592], [0.205, 1.198, 17.486], [3.603, 4.457, 16.956], [6.733, 1.723, 22.067], [10.153, 1.685, 20.044], [8.336, 1.764, 17.932], [8.487, 4.306, 23.167], [8.668, 0.359, 19.496], [5.395, 1.911, 17.679], [7.165, 1.247, 13.052], [10.235, 1.719, 22.066], [4.985, 5.557, 21.581], [7.529, 3.88, 16.748], [1.18, 3.216, 18.844], [7.149, 7.588, 15.595], [2.788, 2.931, 16.158], [2.906, 0.77, 17.567], [8.31, 3.54, 14.91], [3.159, 7.104, 19.982], [4.95, 5.03, 15.467], [2.778, 4.622, 13.522], [3.196, 1.769, 19.965], [9.52, 9.688, 12.938], [8.54, 6.028, 19.535], [9.343, 0.953, 16.226], [0.02, 4.542, 12.616], [1.901, 4.301, 20.065], [5.55, 4.482, 12.571], [8.516, 8.167, 13.455], [4.47, 5.166, 13.751], [8.926, 6.914, 14.778], [9.751, 2.842, 15.804], [6.616, 8.347, 13.988]]}, "structure_after_r2SCAN": {"cell_angstrom": [10.5, 10.5, 29.0], "elements": "O O O O O Si Si O Si Si Si Si O O O O O O Si O O O Si O Si Si O Si Si O O O O O O Si O O O O Si O O O O Si Si Si O O O Si Si Si O O O O O O O Si O O O Si O O Si Si O O Hf O O O Hf Hf O O O O Hf O O Hf O O Hf O Hf O O O Hf O O O O O Hf Hf O O O O O O O Hf O O O O O O O Hf Hf Hf Hf O O O O O Hf O O Hf Hf O O Hf Hf O O Hf Hf O Hf Hf O O O O O O Ga O O O O Ga Al Ga O Ga O O Al Ga O Ga", "tags": "00011101110100101100001110110011101000110001010010101100001001111000111112211211212111211122221112222112222221121112112221112222221211211211122111111111111111111111", "positions_angstrom": [[0.65, 7.372, 8.858], [7.923, 1.244, 9.087], [8.606, 9.774, 6.074], [1.216, 2.551, 13.072], [3.287, 9.219, 9.588], [7.823, 6.713, 10.258], [7.054, 9.508, 6.517], [6.459, 7.094, 11.01], [8.107, 2.847, 9.471], [5.051, 7.305, 11.723], [3.577, 5.791, 7.449], [2.796, 1.587, 15.942], [9.646, 9.429, 8.382], [1.666, 3.479, 5.522], [8.947, 7.881, 10.374], [0.365, 2.667, 7.62], [7.816, 5.666, 14.67], [2.234, 6.022, 16.299], [6.63, 6.561, 7.252], [2.725, 1.775, 7.144], [2.504, 6.864, 6.85], [7.392, 6.573, 8.697], [0.703, 1.173, 13.788], [0.669, 10.396, 12.789], [5.562, 3.497, 11.371], [6.426, 0.661, 8.824], [4.85, 8.916, 11.698], [9.157, 4.174, 11.763], [10.016, 9.482, 6.814], [9.395, 3.806, 5.749], [8.262, 3.374, 12.902], [8.45, 5.469, 11.069], [4.168, 1.118, 15.246], [0.58, 0.2, 6.631], [5.552, 2.072, 12.126], [1.262, 1.297, 7.633], [8.175, 3.65, 8.062], [7.003, 2.709, 5.823], [9.359, 3.144, 10.486], [3.846, 6.383, 11.165], [0.353, 3.848, 6.474], [1.536, 0.612, 9.062], [5.041, 6.431, 7.541], [5.474, 0.375, 10.083], [3.737, 4.37, 6.703], [0.756, 6.672, 16.538], [5.783, 1.675, 6.132], [3.136, 2.977, 6.138], [6.825, 3.381, 10.327], [4.432, 2.27, 5.405], [2.978, 0.325, 11.293], [7.929, 3.869, 6.476], [3.262, 5.031, 10.383], [1.994, 10.092, 10.184], [6.676, 9.743, 8.09], [6.801, 7.912, 6.347], [5.627, 1.62, 7.767], [6.175, 0.134, 5.69], [5.208, 7.126, 13.361], [0.434, 5.36, 7.09], [0.163, 8.031, 6.397], [10.196, 8.467, 9.551], [0.689, 9.221, 10.581], [4.376, 3.868, 10.336], [-0.169, 5.529, 17.208], [0.928, 6.899, 7.303], [2.892, 5.455, 8.88], [7.207, 5.324, 6.365], [4.265, 10.005, 10.668], [1.529, 4.114, 12.64], [1.975, 4.371, 11.085], [8.388, 4.619, 19.064], [9.789, 3.7, 17.744], [1.328, 0.764, 21.448], [10.072, 8.87, 23.458], [7.948, 6.987, 17.71], [5.922, 1.016, 16.079], [3.075, 2.181, 21.932], [1.576, 0.932, 15.111], [-0.063, 10.162, 19.284], [6.576, 0.811, 23.403], [9.589, 0.947, 14.305], [10.073, 7.43, 21.935], [1.035, 7.944, 17.507], [8.205, 0.306, 11.907], [6.729, 3.44, 18.447], [4.824, 8.544, 21.644], [6.646, 7.008, 19.883], [4.292, 0.833, 18.997], [5.311, 7.512, 17.552], [4.824, 10.017, 23.033], [8.335, 6.016, 21.449], [3.074, 0.812, 23.404], [8.321, 8.542, 21.647], [4.746, 6.608, 19.263], [5.406, 10.223, 17.622], [6.29, 10.379, 14.116], [6.57, 8.87, 23.461], [4.824, 3.295, 21.641], [6.576, 6.06, 23.404], [4.825, 4.767, 23.032], [1.256, 1.296, 19.037], [2.65, 10.123, 19.36], [10.077, 6.061, 23.408], [3.075, 6.062, 23.406], [3.075, 8.872, 23.459], [8.336, 0.764, 21.449], [1.327, 6.014, 21.449], [10.077, 0.81, 23.406], [6.546, 6.04, 16.45], [10.03, 7.265, 19.835], [8.325, 3.293, 21.646], [3.221, 5.123, 18.973], [7.868, 10.445, 16.492], [0.022, 7.229, 15.19], [1.324, 8.542, 21.648], [7.658, 9.542, 19.208], [1.207, 8.581, 19.309], [3.073, 7.432, 21.934], [6.572, 7.431, 21.935], [1.325, 10.017, 23.034], [6.596, 1.903, 19.815], [5.445, 5.044, 18.069], [7.076, 2.266, 14.95], [4.829, 0.768, 21.448], [10.076, 3.62, 23.456], [8.325, 10.016, 23.034], [6.573, 3.621, 23.457], [1.327, 3.293, 21.644], [1.327, 4.766, 23.033], [6.986, 8.854, 17.556], [3.077, 3.62, 23.458], [0.048, 1.555, 17.414], [3.471, 4.683, 16.899], [6.574, 2.183, 21.933], [10.001, 2.148, 19.899], [8.164, 2.138, 17.829], [8.328, 4.766, 23.033], [8.56, 0.752, 19.369], [5.22, 2.334, 17.535], [7.142, 1.444, 13.045], [10.076, 2.179, 21.932], [4.826, 6.017, 21.447], [7.391, 4.243, 16.66], [1.082, 3.624, 18.7], [7.07, 7.914, 15.522], [2.674, 3.198, 15.99], [2.78, 1.119, 17.498], [8.157, 3.849, 14.86], [3.004, 7.52, 19.847], [4.828, 5.265, 15.438], [2.723, 4.827, 13.48], [3.069, 2.202, 19.846], [9.43, 9.889, 12.832], [8.386, 6.417, 19.438], [9.208, 1.295, 16.14], [-0.018, 4.705, 12.562], [1.734, 4.747, 19.936], [5.503, 4.599, 12.557], [8.411, 8.404, 13.358], [4.415, 5.334, 13.714], [8.827, 7.179, 14.701], [9.617, 3.176, 15.733], [6.526, 8.601, 13.894]]}, "run_times": ["melt and quench of 2 cells with the learned potential PET-MAD, 64 runs (164 atoms): 2,758 to 4,999 s each on 4 vCPUs (AMD EPYC, Intel Xeon).", "r²SCAN relaxation, 128 runs (164 atoms): 114 to 558 s each on 16 vCPUs (AMD EPYC, Intel Xeon).", "HSE06 single point, 4 runs (164 atoms): 427 to 525 s each on 16 vCPUs (AMD EPYC)."]}